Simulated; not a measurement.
{"formula": "C7H7CoNO6", "space_group": "C2/c", "property": "relaxed structure and formation energy", "method": {"name": "r²SCAN+rVV10", "program": "dft", "known_error": "On molecular and organic crystals with hydrogen in our tests, none with a Hubbard U, it put 14 formation energies 0.1 eV per atom below their measured enthalpies, and made volumes 5% too small, on average. Its competing phases and elements may have used one too. Put on one zero, their energies agreed within 0.13 meV per atom in nine of ten, but about one magnetic run in fifty ended in another state."}, "notes": ["The hull is built from a list of measured and predicted phases of these elements, in the same method. Most of those were relaxed by a learned potential and then loosely by DFT, which in a few left the potential's cell as it was.", "In our tests the cohesive energies of 22 transition metals missed by 0.4 eV per atom on average, and a compound carries its elements' errors in proportion.", "The formation energy leaves out zero-point energy, which matters with so much hydrogen.", "An organic compound can lie far above the hull and still keep, since its bonds change only over high barriers.", "The groups are judged by their atoms' distances, and leave out bonds to metals.", "A label such as H1 counts that element's sites, in the structure's order.", "The formation energy is relative to N₂ molecules, H₂ molecules, ferromagnetic fcc Co (lower in r²SCAN+rVV10 than its usual form), graphite and O₂ molecules.", "Our list of phases has no other structure of this formula, so none was compared.", "Without a U, the gap in r²SCAN+rVV10 of a compound with moments on an open d shell can be several times too narrow.", "r²SCAN+rVV10 can choose the wrong magnetic order, or give one to a crystal that really has none."], "values": {"formation_energy_eV_per_atom": -0.658, "energy_above_hull_meV_per_atom": 146, "cohesive_energy_eV_per_atom": 5.08, "band_gap_eV": 1.79, "gap_is_direct": false, "least_direct_gap_eV": 1.8, "density_g_per_cm3": 2.13, "volume_Å3_per_atom": 9.22, "magnetic_order": "antiferromagnetic", "kind_of_order_is_decided_in_this_method": true, "net_moment_μB_per_formula_unit": 0.0, "covalent_groups_of_non_metals_per_formula_unit": {"C7H3NO4": 1, "H2O": 2}, "dimensions_of_bonding": 2, "is_polar": false, "nearest_neighbours_Å": {"H–O": 0.98, "H–C": 1.08, "C–O": 1.26, "N–C": 1.34, "C–C": 1.39, "Co–O": 2.07}, "neighbours": {"N": "2 C at 1.34 Å (118° apart) and 1 Co at 2.16 Å", "H1 and H4": "1 C at 1.08 Å", "H2": "1 O at 0.98 Å, facing 1 O at 1.75 Å (O–H···O 176°)", "H3": "1 O at 0.98 Å, facing 1 O at 1.74 Å (O–H···O 179°)", "Co": "6 O (2 at 2.07, 2 at 2.16 and 2 at 2.34 Å) and 1 N at 2.16 Å", "C1": "1 H at 1.08 Å and 2 C at 1.39 Å (C–C–C 119°)", "C2": "1 H at 1.08 Å, 1 N at 1.34 Å and 1 C at 1.39 Å (N–C–C 123°)", "C3": "3 C (2 at 1.39 and 1 at 1.49 Å)", "C4": "2 O at 1.26 Å (120° apart) and 1 C at 1.49 Å", "O1": "2 H at 0.98 Å (106° apart) and 1 Co at 2.07 Å", "O2 and O3": "1 C at 1.26 Å and 1 Co at 2.16 to 2.34 Å (C–O–Co 87 to 95°)"}, "shortest_distances_of_other_pairs_Å": {"Co–C": 2.59}, "lowest_mixture_of_other_formulas": [{"formula": "NH4HCO3", "space_group": "Pccn", "share_of_atoms": 0.455, "formation_energy_eV_per_atom": -0.965, "structure_is_from": "the Materials Project"}, {"formula": "C", "share_of_atoms": 0.255}, {"formula": "H2O", "space_group": "R-3", "share_of_atoms": 0.136, "formation_energy_eV_per_atom": -1.067, "structure_is_from": "the Materials Project"}, {"formula": "CoCO3", "space_group": "R-3c", "share_of_atoms": 0.091, "formation_energy_eV_per_atom": -1.426, "structure_is_from": "the Materials Project"}, {"formula": "Co3O4", "space_group": "Fd-3m", "share_of_atoms": 0.064, "formation_energy_eV_per_atom": -1.409, "structure_is_from": "the Materials Project"}], "energy_above_that_mixture_meV_per_atom": 146}, "measured": ["Measured at an unlisted temperature: a = 9.887 Å, b = 11.960 Å, c = 7.388 Å and β = 105.14° (Cheansirisomboon et al., Dalton transactions, 2012; COD 7020054). The relaxed volume is 3.8% smaller. In the measured cell, the relaxed fractional coordinates put every atom but H within 0.15 Å of its measured place, and every H within 0.27 Å. A measured place of H is often rough, above all where it was found with X-rays, which hardly see H and put it too near the atom that it is bonded to.", "Measured: volume 9.58 Å³/atom (293 K, diffraction)."], "structure": {"cell": {"a": 9.773, "b": 11.949, "c": 7.216, "beta": 105.64}, "sites": [["N", "4e", 0, 0.1544, 0.25], ["H", "4e", 0, 0.8301, 0.25], ["H", "8f", 0.0656, 0.3966, 0.6109], ["H", "8f", 0.1132, 0.2718, 0.5975], ["H", "8f", 0.2029, 0.1454, 0.2187], ["Co", "4e", 0, 0.3354, 0.25], ["C", "4e", 0, 0.9208, 0.25], ["C", "8f", 0.1141, 0.0966, 0.2357], ["C", "8f", 0.1201, 0.0198, 0.7401], ["C", "8f", 0.2459, 0.4224, 0.2643], ["O", "8f", 0.0358, 0.3252, 0.5451], ["O", "8f", 0.1306, 0.4764, 0.2215], ["O", "8f", 0.253, 0.1796, 0.6908]], "relaxed_in": "r²SCAN+rVV10", "before_relaxation": {"source": "a measured one from the Crystallography Open Database", "space_group": "C2/c", "cell": {"a": 9.887, "b": 11.96, "c": 7.388, "beta": 105.14}, "sites": [["N", "4e", 0, 0.1557, 0.25], ["H", "4e", 0, 0.851, 0.25], ["H", "8f", 0.059, 0.383, 0.587], ["H", "8f", 0.094, 0.288, 0.585], ["H", "8f", 0.185, 0.14, 0.211], ["Co", "4e", 0, 0.3387, 0.25], ["C", "4e", 0, 0.923, 0.25], ["C", "8f", 0.1126, 0.0974, 0.234], ["C", "8f", 0.1184, 0.0186, 0.738], ["C", "8f", 0.2496, 0.4222, 0.2689], ["O", "8f", 0.0371, 0.3299, 0.5393], ["O", "8f", 0.1377, 0.4765, 0.2416], ["O", "8f", 0.2482, 0.1803, 0.7005]]}}, "notes_on_the_results": {"notes": ["DFT reaches this structure both by itself and after a learned potential has taken the relaxation's first steps. No distortion of lower symmetry was looked for, except any that an order of spins or orbitals brings, so the crystal may be unstable against one.", "The lowest orders that were compared lie within 1 meV per magnetic atom of each other, so in this method the crystal would order only below about 10 K, if at all, unless other pairs of spins couple more strongly.", "The strongest bonds, judged by their lengths, form layers, and the shortest contact between those is H–O at 1.74 Å. Between atoms other than H it is O–O at 2.73 Å.", "The band gap is indirect, from the zone-boundary point k = (0, 0, 0.5) to a point near k = (0.51, 0.01, −0.45). The least direct gap lies at a point near k = (0.47, 0, −0.46). Here k is in the reciprocal axes of the conventional cell."]}, "run_times": {"relaxation_and_ground_state": ["The learned potential PET-OMat, first guess at the structure, which DFT may not use (44 atoms): 18 s on 4 vCPUs (AMD EPYC).", "r²SCAN+rVV10 single point, 13 runs (spin-polarised): from 6 s (44 atoms, 16 k-points, light settings) to 17 s (88 atoms, 8 k-points, light settings) on 16 vCPUs (AMD EPYC), summing to 2.5 min.", "r²SCAN+rVV10 single point (44 atoms, 18 k-points, light settings): 15 s on 4 vCPUs (AMD EPYC).", "r²SCAN+rVV10 relaxation, 5 runs (44 atoms, spin-polarised): from 12 s (24 k-points, 2 steps) to 44 s (96 k-points, 2 steps) on 16 vCPUs (AMD EPYC), summing to 2.5 min.", "r²SCAN+rVV10 single point with band energies, 3 runs (44 atoms, 96 k-points, spin-polarised): from 50 s (bands at 33 k-points) to 64 s (bands at 68 k-points) on 16 vCPUs (AMD EPYC), summing to 3.0 min.", "Together these used 2.2 vCPU-hours."]}}